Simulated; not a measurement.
{"formula": "BaY2S3", "space_group": "P-3m1", "property": "surface energy and work function", "of": {"face": "(1 0 -1 0)", "termination": "half a plane of BaS, with YS at 1.16 Å beneath it as cut"}, "method": {"name": "r²SCAN on a slab", "program": "dft", "known_error": "In our r²SCAN tests, work functions were 0.2 eV too low on average and up to 0.7 (37 faces of 16 crystals), and five elements' mean surface energies within 21% of measurement; compounds' are untested."}, "notes": ["The surface stress is rough: in our test on one face of a metal, it went from 0.8 to 1.9 N/m with the mesh and the thickness.", "The cut leaves half of one plane on each side, and a face that ends in a whole plane can have very different values.", "The cut breaks 12.0 Y–S (2.78 to 2.80 Å) and 7.2 Ba–S (3.13 Å) bonds per nm², for the two new faces together.", "The slab is bare and stoichiometric. A learned potential (PET-OMat) chose its cut and starting positions, from which r²SCAN relaxed it. A reconstruction may have been missed, and no other thickness was tried."], "caution": "Some of these results are doubtful; see the notes after them.", "values": {"surface_energy_J_per_m2": 0.93, "work_function_eV": 2.45, "tensile_surface_stress_averaged_over_directions_N_per_m": 0.8, "outer_atoms_move_out_from_slab_middle_A": {"S": -0.15, "Ba": 0.15}}, "structure": {"cell": {"a": 4.032, "c": 10.316}, "sites": [["Ba", "1a", 0, 0, 0], ["Y", "2d", "1/3", "2/3", 0.35], ["S", "1b", 0, 0, 0.5], ["S", "2d", "1/3", "2/3", 0.7978]], "relaxed_in": "r²SCAN", "starting_structure": "a calculated one from the Open Quantum Materials Database", "slab": {"atoms": 48, "thickness_A": 14.0, "surface_cell": {"a": 8.06, "b": 10.32, "gamma": 90.0}}}, "ground_state": {"method": "r²SCAN", "program": "dft", "energy_above_hull_meV_per_atom": 19, "magnetic_order": "none"}, "notes_on_the_results": {"notes": ["Those differ slightly, which adds to the error of any difference between the runs, and can by itself fail a check.", "Another cut of this face gives 0.93 J/m²."]}, "run_times": {"this_property": ["The learned potential PET-OMat, first guess at the structure, which DFT may not use (6 atoms): 9 s on 4 vCPUs (AMD EPYC).", "The learned potential PET-OMat, screening and relaxations of candidate slabs, 3 runs (at most 112 atoms): from 23 s (1 face) to 1.9 min (13 faces) on 16 vCPUs, summing to 2.9 min.", "r²SCAN relaxation in a fixed cell, 4 runs (cell with vacuum): from 42 s (30 atoms, 27 k-points, 6 steps) to 92 s (48 atoms, 20 k-points, 6 steps) on 16 vCPUs (Intel Xeon), summing to 4.6 min.", "r²SCAN single point, 5 runs: from 33 s (12 atoms, 784 k-points) to 85 s (30 atoms, 70 k-points, cell with vacuum) on 16 vCPUs, summing to 4.9 min.", "r²SCAN single point, 2 runs (6 atoms): 51 s (1,596 k-points) and 52 s (1,610 k-points) on 4 vCPUs (AMD EPYC).", "r²SCAN single point (24 atoms, 112 k-points, cell with vacuum): 67 s on 16 vCPUs (Intel Xeon).", "Together these used 3.7 vCPU-hours.", "These runs were for 4 cuts of its faces together."]}}